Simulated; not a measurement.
{"formula": "CsCdCo2Cl8", "space_group": "P-1", "property": "refractive index and optical absorption", "method": {"name": "r²SCAN+U+rVV10 by independent particles, moved to HSE06's gap, without excitons, local fields, phonons or spin–orbit coupling", "program": "dft", "known_error": "Our tests don't cover a spectrum that fails its checks."}, "notes": ["HSE06 can hold up moments and open a false gap in a compound that is really a metal, as many with one d electron or a mixed valence are.", "The remaining notes are on the crystal's structure and ground state.", "In our tests on five chlorides and bromides, the gap in r²SCAN with a U was up to 1.5 eV too narrow.", "r²SCAN+U+rVV10 can choose the wrong magnetic order, or give one to a crystal that really has none."], "caution": "Some of these results are doubtful; see the notes after them.", "structure": {"cell": {"a": 6.335, "b": 6.343, "c": 9.671, "alpha": 71.46, "beta": 71.5, "gamma": 60.17}, "sites": [["Cs", "1a", 0, 0, 0], ["Cd", "1h", 0.5, 0.5, 0.5], ["Co", "2i", 0.2421, 0.25, 0.257], ["Cl", "2i", 0.1144, 0.4344, 0.6664], ["Cl", "2i", 0.2135, 0.8912, 0.3317], ["Cl", "2i", 0.3108, 0.3418, 0.012], ["Cl", "2i", 0.4361, 0.7866, 0.6699]], "relaxed_in": "r²SCAN+U+rVV10 (U = 2.3 eV on Co)", "starting_structure": "a calculated one from the Alexandria database"}, "values": {"refractive_index_at_589_nm": null, "onset_of_direct_absorption_at_1_per_μm_eV": null}, "ground_state": {"method": "r²SCAN+U+rVV10", "program": "dft", "energy_above_hull_meV_per_atom": 78, "magnetic_order": "antiferromagnetic", "kind_of_order_is_decided_in_this_method": false}, "notes_on_the_results": {"notes": ["The unshifted direct gap is under 0.15 eV. The dipoles grow as one over that gap, and a shift doesn't shrink them, so the absorption near the edge can be far too high. So none of the figures in these notes is given as a value.", "Optical spectrum by independent particles, in the DFT code with r²SCAN+U+rVV10, without excitons, local fields, phonons or spin–orbit coupling. Every transition is moved up by 0.13 eV, which makes the least direct gap 0.26 eV, as in HSE06. The band gap in HSE06 is 0.21 eV, and without phonons nothing is absorbed between the two.", "The transition across r²SCAN+U+rVV10's least direct gap is weak: its Kane energy 2|p|²/m is 0.03 eV, as a mean over polarisations. No transition at that point up to 3.0 eV higher has a mean Kane energy of 1 eV. But absorption is strong just above that gap, from transitions at other k-points, so this one doesn't describe the edge, which is given no Kane energy.", "Averaged over polarisations, absorption reaches 1 per μm (10⁴ cm⁻¹) at 0.26 eV, which is 0.05 eV above the band gap of 0.21 eV, and 10 per μm at 0.29 eV. At 589 nm (2.10 eV) it is 1.8 per μm.", "The polarisations' onsets lie close together: their spread, from where one reaches 1 per μm to where all do, is 0.03 eV.", "Up to 7 eV, the mean ε₂, smoothed by 0.1 eV, has 5 peaks, of which the lowest in energy and the most prominent are 19 at 0.3 eV, 2.0 at 0.9 eV, 1.1 at 4.0 eV and 1.4 at 5.5 eV.", "With the ions held, the mean permittivity is 14.99 in the static limit, for a long-wave index of 3.87 and a birefringence of 3.538. At 589 nm the mean refractive index is 1.70 (1.60 at 48° from c, 1.73 at 42° from a and 1.78 at 21° from b), with a birefringence of 0.175. That photon's energy lies above the direct gap, so the index there is the real part of a complex one, and can change fast with the wavelength. The mean index rises by 0.1651 from 656 to 486 nm, for an Abbe number of 4.3, which doesn't count, since the crystal absorbs at or near those wavelengths.", "Sunlight (AM1.5G) offers 69.0 mA/cm² above the band gap of 0.21 eV, of which a film 500 nm thick on a mirror, with no reflection at its front, absorbs 62.0 by direct transitions. With only the radiative loss of a perfect absorber with that gap, the film's efficiency would be 1.4%.", "The shift exceeds the gap that it corrects, so the strength of the absorption near the edge is uncertain. In a magnet one shift for all transitions is crude, and those within an ion's own shell, which colour many such crystals, are missing.", "The remaining notes are on the crystal's structure and ground state.", "The crystal's relaxation began in space group R-3 with 12 atoms in the primitive cell, and didn't keep that symmetry.", "The magnetic order is undecided, since the lowest states are too close to rank with confidence."]}, "run_times": {"this_property": ["HSE06 single point with band energies, 3 runs (24 atoms, 18 k-points, spin-polarised): from 53 s (bands at 6 k-points) to 81 s (bands at 8 k-points) on 32 vCPUs (Intel Xeon), summing to 3.3 min.", "PBEsol+U single point, 2 runs (24 atoms, 6 k-points, spin-polarised): 15 to 20 s each on 4 vCPUs (Intel Xeon).", "PBEsol+U search for the lowest filling of the orbitals (24 atoms, 6 k-points, spin-polarised, light settings): 2.3 min on 4 vCPUs (Intel Xeon).", "r²SCAN+U+rVV10 single point with independent-particle optics (24 atoms, 160 k-points, 252 bands, k·p interpolation between the k-points, spin-polarised): 6.0 min on 16 vCPUs (Intel Xeon).", "r²SCAN+U+rVV10 single point with independent-particle optics (24 atoms, 160 k-points, 1 k-point for the optics, 51 empty bands, spin-polarised): 6.5 min on 16 vCPUs (Intel Xeon).", "Together these used 5.3 vCPU-hours."]}}